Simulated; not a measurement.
{"formula": "CdZnSe2", "space_group": "P3m1", "property": "point defect", "of": {"defect": "N on Se's site", "site": ["Se", "1b", "1/3", "2/3", 0.8476]}, "method": {"name": "HSE06 supercell at one k-point, with the atoms held where r²SCAN+rVV10 left them after a search in PBEsol, and corrected for its size", "program": "VASP 6.6.1, with our DFT code for the band gap and the permittivities, and pydefect 0.10.1 for the correction", "known_error": "Only two deep acceptors' levels were checked, which were 0.06 and 0.13 eV deeper than measured; it binds localised holes less deeply than our study in r²SCAN, by up to 2 eV in the widest gaps."}, "notes": ["Charges from +1 to −1 were calculated, in a supercell of 48 atoms whose images lie 10.7 Å apart. There, at one mean-value k-point, away from Γ, VASP relaxed eleven defect structures with PBEsol, and then, with r²SCAN+rVV10, the best at each charge that the defect held. A relaxation stops, often at its first step in the second functional, once it is predicted to gain under 4 meV more in the first or 8 meV in the second, and that gain is counted. One that runs out of steps may have up to 50 meV left. The size correction (after Kumagai and Oba) uses a static permittivity of 9.5 to 9.7 by axis. Of two sites it is on the one that is lowest at a charge of −1, by 0.16 eV in PBEsol. Its other charges were started only there, and on another site its levels may differ.", "Only the nearest neighbours are listed, so longer bonds may be left out.", "The remaining notes are on the crystal's structure and ground state.", "The gap in r²SCAN+rVV10 is typically 20 to 30% too narrow, by our tests."], "caution": "Some of these results are doubtful; see the notes after them.", "structure": {"cell": {"a": 4.13, "c": 6.857}, "sites": [["Cd", "1a", 0, 0, 0], ["Zn", "1b", "1/3", "2/3", 0.492], ["Se", "1a", 0, 0, 0.3836], ["Se", "1b", "1/3", "2/3", 0.8476]], "relaxed_in": "r²SCAN+rVV10", "starting_structure": "a calculated one from the Open Quantum Materials Database"}, "values": {"host_band_gap_eV": 1.76, "stable_charges": [0, -1], "further_charges_may_be_stable": true, "transition_levels": [{"charges": "0/-1", "above_valence_band_eV": 0.19, "below_conduction_band_eV": 1.56}]}, "ground_state": {"method": "r²SCAN+rVV10", "program": "our DFT code", "energy_above_hull_meV_per_atom": 29, "magnetic_order": "none"}, "notes_on_the_results": {"notes": ["VASP then ran HSE06 on three of the defect's structures and on the perfect cell, with the atoms held. Those are the states that were stable in r²SCAN or might become so, and the hybrid hasn't tested any other charge. The valence-band top is the perfect cell's highest level, moved by r²SCAN's step from its k-point to the true top, and the gap of 1.8 eV is HSE06's by our DFT code.", "As the Fermi level rises through the gap, the defect's charge goes from 0 to −1. (0/−1) lies 0.19 eV above the valence-band top and 1.56 eV below the conduction-band bottom. No positive state was found to be stable in the gap (but no starting structure put a second hole into the first one's distortion).", "Counting from the valence-band top, the study from r²SCAN+rVV10's energies, in the same gap, has (0/−1) at 0.20 eV. That study's energy at a charge of 0 isn't plain r²SCAN's, whose self-interaction tends to spread a carrier. The trapped hole's energy is taken from its orbital, as calculated in the same structure without that carrier.", "At a charge of −1, it has 1 Zn at 1.92 Å and 3 Cd at 2.17 Å, where Se had 1 Zn at 2.44 Å and 3 Cd at 2.60 Å. At a charge of 0, with one unpaired electron and 66% of the atoms' spin on one N, it has 1 Zn at 2.02 Å and 3 Cd at 2.25 to 2.33 Å, where Se had 1 Zn at 2.44 Å and 3 Cd at 2.60 Å.", "These further numbers aren't settled. Another state at a charge of 0 isn't counted, since a carrier has a wide orbital, which in so small a cell gains too much by exchange with itself. If it is counted, then by HSE06's own states, at 0 and −1, (0/−1) lies 0.20 eV above the valence-band top. The energy of so spread a hole depends on the cell. At its one k-point, the perfect crystal's highest filled level lies 0.18 eV below the valence-band top, and the hole gains up to 0.11 eV by exchange with itself.", "The remaining notes are on the crystal's structure and ground state.", "Another structure of this formula, one built by analogy in space group I-42d, lies 25 meV per atom below the crystal."]}, "run_times": {"this_property": ["Our DFT code, r²SCAN single point, 2 runs (4 atoms): 5 s (144 k-points) and 8 s (450 k-points) on 4 vCPUs (AMD EPYC).", "Our DFT code, r²SCAN single point with band energies, 2 runs (4 atoms, 144 k-points): 7 s (bands at 4 k-points) and 10 s (bands at 82 k-points) on 4 vCPUs (AMD EPYC).", "Our DFT code, HSE06 single point (4 atoms, 196 k-points): 22 s on 16 vCPUs (Intel Xeon).", "Our DFT code, r²SCAN single point with band energies (4 atoms, 240 k-points, bands at 4 k-points): 9 s on 4 vCPUs (Intel Xeon).", "Our DFT code, r²SCAN DFPT Γ-point phonons, permittivity and Born charges with their ground state (4 atoms, 288 k-points, 648-point k-mesh for the density and further k-points of its own for the field's response): 41 s on 16 vCPUs (Intel Xeon).", "pydefect, finite-size charge corrections, 14 runs: 2 to 4 s each on 4 vCPUs, summing to 38 s.", "Its runs, timed or not, include those on the perfect crystal, and the semilocal search for the defect's structures."]}}